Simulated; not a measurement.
{"formula": "Li2W(PO4)2", "space_group": "P2_1/c", "property": "electric field gradients and quadrupole couplings", "method": {"name": "r²SCAN+U (U = 3 eV on W)", "program": "dft", "known_error": "In our tests on 74 crystals, none a known magnet or with a U, 83 quadrupole couplings lay typically 10% from the measured ones, but small ones can be far off, and in four salts with nearly degenerate d orbitals Fe's Mössbauer splittings were mostly 1.6 to 3 times too large."}, "notes": ["The gradients are for atoms at rest. Vzz is the tensor's principal value of largest size. A coupling is the size of eQVzz/h, for the isotope's tabulated quadrupole moment Q (Stone, IAEA, INDC(NDS)-0833, 2021). A site's number counts its element's sites in the structure's order.", "Spin–orbit coupling is left out, which can move the gradients at and beside W. In our tests it moved some heavy elements' by next to nothing, and Bi's in Bi₂Se₃ by over half.", "We haven't compared a gradient at W with measurement, so the known error doesn't cover it.", "The gradients are those of the magnetic state, whose order, uneven filling of the orbitals or slight distortion can give a site a gradient or an asymmetry that the structure's symmetry forbids. Where it makes a site's atoms differ, the largest is given. An NQR line leaves out the hyperfine field of that order, which would split it.", "The remaining notes are on the crystal's structure and ground state.", "The gap in r²SCAN+U may be too narrow, but a U on Mo or W can also open a gap in a crystal that is really a metal.", "The magnetic orders were compared without spin–orbit coupling, which is strong on W, and can change which is lowest.", "r²SCAN+U can choose the wrong magnetic order, or give one to a crystal that really has none."], "caution": "The crystal's structure or ground state is in some doubt; see the notes after the results.", "values": {"sites": {"Li": {"Vzz_1e21_V_per_m2": -0.125, "asymmetry": 0.72, "Vzz_axis": "at 19° to its shortest bond (to O)", "isotope": "7Li", "quadrupole_coupling_size_MHz": 0.121, "highest_NQR_line_MHz": 0.066}, "W": {"Vzz_1e21_V_per_m2": -26.2, "asymmetry": 0.29}, "P": {"Vzz_1e21_V_per_m2": -3.04, "asymmetry": 0.07}, "O1": {"Vzz_1e21_V_per_m2": 7.68, "asymmetry": 0.17, "isotope": "17O", "quadrupole_coupling_size_MHz": 4.75, "highest_NQR_line_MHz": 1.42}, "O2": {"Vzz_1e21_V_per_m2": 10.2, "asymmetry": 0.09, "isotope": "17O", "quadrupole_coupling_size_MHz": 6.32, "highest_NQR_line_MHz": 1.89}, "O3": {"Vzz_1e21_V_per_m2": 10.5, "asymmetry": 0.17, "isotope": "17O", "quadrupole_coupling_size_MHz": 6.53, "highest_NQR_line_MHz": 1.95}, "O4": {"Vzz_1e21_V_per_m2": 9.53, "asymmetry": 0.26, "isotope": "17O", "quadrupole_coupling_size_MHz": 5.9, "highest_NQR_line_MHz": 1.75}}}, "structure": {"cell": {"a": 5.07, "b": 7.934, "c": 8.959, "beta": 122.21}, "sites": [["Li", "4e", 0.0157, 0.1277, 0.4121], ["W", "2a", 0, 0, 0], ["P", "4e", 0.3363, 0.195, 0.801], ["O", "4e", 0.1926, 0.0721, 0.6529], ["O", "4e", 0.2036, 0.123, 0.2368], ["O", "4e", 0.2714, 0.157, 0.9474], ["O", "4e", 0.3016, 0.6957, 0.6108]], "relaxed_in": "r²SCAN+U (U = 3 eV on W)", "starting_structure": "a calculated one from the Alexandria database"}, "ground_state": {"method": "r²SCAN+U", "program": "dft", "energy_above_hull_meV_per_atom": 5, "magnetic_order": "ferromagnetic"}, "notes_on_the_results": {"notes": ["The remaining notes are on the crystal's structure and ground state.", "Learned potentials relaxed some other structures of this formula and put them higher, and DFT didn't calculate them, so one may still be lower.", "The electrons with a U may settle in several states, and this is the lowest that a search found in this cell."]}, "run_times": {"this_property": ["r²SCAN+U single point with electric field gradients (26 atoms, 192 k-points, spin-polarised): 68 s on 16 vCPUs (Intel Xeon)."]}}